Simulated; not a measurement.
{"formula": "(CH3NH3)2AgRuCl6", "space_group": "P-1", "property": "relaxed structure and formation energy", "method": {"name": "r²SCAN+rVV10", "program": "dft", "known_error": "On molecular and organic crystals with hydrogen in our tests, none with a Hubbard U, it put 14 formation energies 0.1 eV per atom below their measured enthalpies, and made volumes 5% too small, on average. Its competing phases and elements may have used any of our builds. Put on one zero, their energies agreed within 0.13 meV per atom in nine of ten, but about one magnetic run in fifty ended in another state."}, "notes": ["A learned potential took the relaxation's first steps, and DFT finished it. No distortion of lower symmetry was looked for, except any that an order of spins or orbitals brings, so the crystal may be unstable against one.", "The hull is built from a list of measured and predicted phases of these elements, in the same method. Most of those were relaxed by a learned potential and then loosely by DFT, which in a few left the potential's cell as it was.", "In our tests the cohesive energies of 22 transition metals missed by 0.4 eV per atom on average, and a compound carries its elements' errors in proportion.", "The formation energy leaves out zero-point energy, which matters with so much hydrogen, and in our tests those of compounds rich in N–H bonds lay 0.06 to 0.19 eV per atom below their measured enthalpies.", "A label such as H1 counts that element's sites, in the structure's order.", "Our list of phases has no other structure of this formula, so none was compared.", "Its gap is called direct or indirect in the zone of the magnetic cell, which is twice as large as the crystal's primitive cell and folds its bands.", "Without a U, the gap in r²SCAN+rVV10 of a compound with moments on an open d shell can be several times too narrow.", "The calculation leaves out spin–orbit coupling, which is strong on Ru, and can change or remove the moments, and with them the order and any gap.", "r²SCAN+rVV10 can choose the wrong magnetic order, or give one to a crystal that really has none."], "values": {"formation_energy_eV_per_atom": -0.57, "energy_above_hull_meV_per_atom": 34, "cohesive_energy_eV_per_atom": 3.52, "band_gap_eV": 0.65, "gap_is_direct": true, "least_direct_gap_eV": 0.65, "density_g_per_cm3": 2.78, "volume_Å3_per_atom": 12.08, "magnetic_order": "antiferromagnetic", "kind_of_order_is_decided_in_this_method": true, "net_moment_μB_per_formula_unit": 0.0, "dimensions_of_bonding": 1, "is_polar": false, "nearest_neighbours_Å": {"N–H": 1.03, "C–H": 1.09, "Ru–Cl": 2.37, "Ag–Cl": 2.7}, "neighbours": {"Ag": "6 Cl (2 at 2.70, 2 at 2.80 and 2 at 2.82 Å)", "Ru": "6 Cl (4 at 2.37 and 2 at 2.39 Å) [RuCl₆ octahedron]", "C": "3 H at 1.09 Å and 1 N at 1.48 Å", "N": "3 H at 1.03 Å and 1 C at 1.48 Å", "H1, H2 and H3": "1 C at 1.09 Å", "H4 and H5": "1 N at 1.03 Å, facing 1 Cl at 2.44 to 2.49 Å (N–H···Cl 143 to 146°)", "H6": "1 N at 1.03 Å, facing 1 Cl at 2.55 Å (N–H···Cl 143°)", "Cl1, Cl2 and Cl3": "1 Ru at 2.37 to 2.39 Å and 1 Ag at 2.70 to 2.82 Å (Ru–Cl–Ag 82 to 84°)"}, "shortest_distances_of_other_pairs_Å": {"Ag–Ru": 3.43}, "lowest_mixture_of_other_formulas": [{"formula": "(NH4)2RuCl6", "space_group": "I4/mmm", "share_of_atoms": 0.531, "formation_energy_eV_per_atom": -0.763, "structure_is_from": "OQMD"}, {"formula": "CH4", "space_group": "I-43m", "share_of_atoms": 0.208, "formation_energy_eV_per_atom": -0.258, "structure_is_from": "the Materials Project"}, {"formula": "NH4Cl", "space_group": "P-43m", "share_of_atoms": 0.125, "formation_energy_eV_per_atom": -0.706, "structure_is_from": "the Materials Project"}, {"formula": "AgCl", "space_group": "Fm-3m", "share_of_atoms": 0.083, "formation_energy_eV_per_atom": -0.673, "structure_is_from": "the Materials Project"}, {"formula": "C", "share_of_atoms": 0.042}, {"formula": "Ru", "share_of_atoms": 0.01}], "energy_above_that_mixture_meV_per_atom": 34}, "structure": {"cell": {"a": 6.852, "b": 6.965, "c": 6.99, "alpha": 60.32, "beta": 89.07, "gamma": 89.87}, "sites": [["Ag", "1a", 0, 0, 0], ["Ru", "1d", 0.5, 0, 0], ["C", "2i", 0.1163, 0.6613, 0.6686], ["N", "2i", 0.3324, 0.6701, 0.6646], ["H", "2i", 0.0632, 0.8138, 0.5314], ["H", "2i", 0.0639, 0.6444, 0.8237], ["H", "2i", 0.0712, 0.5201, 0.6535], ["H", "2i", 0.3807, 0.8021, 0.6786], ["H", "2i", 0.3884, 0.6862, 0.5203], ["H", "2i", 0.3895, 0.5289, 0.7917], ["Cl", "2i", 0.2886, 0.134, 0.6915], ["Cl", "2i", 0.2946, 0.175, 0.1424], ["Cl", "2i", 0.2975, 0.6821, 0.179]], "relaxed_in": "r²SCAN+rVV10", "before_relaxation": {"source": "a calculated one from the Open Quantum Materials Database", "space_group": "P-3m1", "cell": {"a": 7.058, "c": 6.983}, "sites": [["Ag", "1a", 0, 0, 0], ["Ru", "1b", 0, 0, 0.5], ["C", "2d", "1/3", "2/3", 0.1181], ["N", "2d", "1/3", "2/3", 0.3318], ["H", "6i", 0.4118, 0.5882, 0.3861], ["H", "6i", 0.4178, 0.5822, 0.068], ["Cl", "6i", 0.1563, 0.8437, 0.7037]]}}, "notes_on_the_results": {"notes": ["The crystal's relaxation began in space group P-3m1 with 24 atoms in the primitive cell, and didn't keep that symmetry.", "Through its 6 Cl, Ag shares faces with 2 Ru. Through its 6 Cl, Ru shares faces with 2 Ag. That count leaves out C and N.", "The strongest bonds, judged by their lengths, form chains and separate CH₃NH₃ groups, and the shortest contact between those is H–H at 2.43 Å. That joins two of one kind of part, and not parts of different kinds. Between atoms other than H it is N–Cl at 3.32 Å.", "The formation energy is relative to fcc Ag, hcp Ru, graphite, N₂ molecules, H₂ molecules and Cl₂ molecules.", "The starting structure's symmetry leaves electrons in a partly filled degenerate level, so strains that split it were tried too, and led to this state."]}, "run_times": {"relaxation_and_ground_state": ["The learned potential PET-MAD, first guess at the structure, which DFT may not use (24 atoms): 10 s on 4 vCPUs (Intel Xeon).", "r²SCAN+rVV10 single point (24 atoms, 48 k-points, spin-polarised): 26 s on 4 vCPUs (AMD EPYC).", "r²SCAN+rVV10 single point, 5 runs (spin-polarised, light settings): from 12 s (24 atoms, 5×5×5 k-mesh) to 14 s (24 atoms, 144 k-points) on 16 vCPUs, summing to 62 s.", "r²SCAN+rVV10 relaxation, 2 runs (24 atoms, spin-polarised): 66 s (7×7×7 k-mesh, 2 steps) and 1.9 min (144 k-points, 11 steps) on 16 vCPUs (Intel Xeon).", "r²SCAN+rVV10 single point, 25 runs: from 4 s (24 atoms, 5×5×5 k-mesh, light settings) to 3.5 min (48 atoms, 72 k-points, spin-polarised, light settings) on 16 vCPUs, summing to 19 min.", "r²SCAN+rVV10 relaxation, 5 runs (spin-polarised): from 52 s (24 atoms, 72 k-points, 13 steps) to 3.1 min (48 atoms, 45 k-points, 13 steps) on 16 vCPUs (Intel Xeon), summing to 9.7 min.", "r²SCAN+rVV10 single point with band energies, 3 runs (48 atoms, 80 k-points, spin-polarised): from 70 s (bands at 155 k-points) to 2.8 min (bands at 30 k-points) on 16 vCPUs, summing to 5.6 min.", "Together these used 10 vCPU-hours."]}}